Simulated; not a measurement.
{"formula": "CaRuIr2Ga4", "space_group": "R-3m", "property": "Bader charges", "method": {"name": "r²SCAN, with Bader's analysis of the density", "program": "our DFT code", "known_error": "In our tests on over 100 crystals, our DFT code's and VASP's mean charges of an element differed by 0.01 e in the median, and by about 0.3 e at most, in perchlorates, where our DFT code's match a calculation with all the electrons."}, "notes": ["Sites are numbered by element in the order of the structure's list, and are given only where an element's atoms differ by 0.05 e or more.", "A Bader charge is not an oxidation state: in a salt it's usually smaller, and in an alloy it also counts how the atoms share the space.", "Our own script averages the atoms' charges, and gives any maximum of the density on a bond between two like atoms of a non-metal or metalloid to those atoms.", "Electrons between the atoms, as in an electride, count as an atom's unless the density has a maximum there.", "The values leave out spin–orbit coupling."], "structure": {"cell": {"a": 4.19, "c": 26.409}, "sites": [["Ca", "3a", 0, 0, 0], ["Ru", "3b", 0, 0, 0.5], ["Ir", "6c", 0, 0, 0.2372], ["Ga", "6c", 0, 0, 0.1333], ["Ga", "6c", 0, 0, 0.404]], "relaxed_in": "r²SCAN", "starting_structure": "a calculated one from the Alexandria database"}, "values": {"mean_charges_e": {"Ca": 1.42, "Ru": -0.47, "Ir": -1.32, "Ga": 0.42}, "charges_of_unlike_sites_e": {"Ga1": 0.65, "Ga2": 0.19}, "mean_basin_volumes_Å3": {"Ca": 14.1, "Ru": 15.6, "Ir": 23.8, "Ga": 14.1}}, "ground_state": {"method": "r²SCAN", "program": "our DFT code", "energy_above_hull_meV_per_atom": 49, "magnetic_order": "none"}, "run_times": {"this_property": ["Our DFT code, r²SCAN single point with Bader charges (8 atoms, 722 k-points): 25 s on 4 vCPUs (AMD EPYC)."]}}